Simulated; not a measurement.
{"formula": "ZnBeTe2", "space_group": "Cm", "property": "lattice thermal conductivity", "of": {"temperature_K": 600}, "method": {"name": "the phonons' Boltzmann equation with three-phonon, four-phonon and isotope scattering, and wave-like tunnelling between branches, on forces from r²SCAN+rVV10", "program": "The DFT code, phono3py 4.13 and FourPhonon 1.3, with our own scripts for the force constants", "known_error": "In our test of r²SCAN near 300 K on 44 crystals that are bonded in three dimensions, it lay typically 13% above single crystals' measured values and 50% above polycrystals', and one in ten was off by a factor of 2."}, "notes": ["Zn and Be are ordered here on sites with like surroundings, over which a real sample may mix them at random. The conductivity is the ordered model's. Scattering by disorder is left out, so the disordered alloy's may be several times lower, above all where it mixes unlike masses.", "The conductivity is a mean over directions, for the perfect lattice as it is at 0 K, whether or not that survives to this temperature.", "The force constants were fitted to the forces in 178 randomly displaced supercells, with Born charges found by perturbation theory with r²SCAN.", "The strongest bonds set the cubic forces' share, which says little of a loosely held atom.", "The carriers' medians are weighted by the heat that each mode carries, and that of the free path needn't be the product of the other two. These medians follow whichever modes still carry the heat, so more scattering can raise them.", "Branches are counted from the lowest at each wavevector.", "The phonons' mesh has 1,350 wavevectors, and a listed mode's share of the heat is that of all its equivalent wavevectors together. The modes nearest Γ also stand for the longer waves that the mesh misses, so their shares, and those of the lowest frequencies, depend on the mesh. The four-phonon rates are sampled at random, so the lifetime and share of a mode that is scattered mostly that way can be far off.", "Tunnelling between branches is in the conductivity, and is left out of the shares of the heat and of the medians.", "The grains' walls are taken to scatter every phonon. The values by axis within one grain include tunnelling.", "An element's sites are numbered in the order in which the structure lists them.", "Wavevectors q are in the reciprocal axes of the conventional cell.", "The values leave out spin–orbit coupling.", "The remaining notes are on the crystal's structure and ground state.", "The gap in r²SCAN+rVV10 is typically 20 to 30% too narrow, by our tests.", "With spin–orbit coupling a gap in r²SCAN+rVV10 is usually too narrow, so it needn't be nearer the real one than the gap without."], "values": {"conductivity_W_per_m_K": 6.9, "conductivity_by_axis_W_per_m_K": {"a": 6.0, "b": 7.9, "c": 6.8}, "isotopically_pure_conductivity_W_per_m_K": 7.1, "conductivity_in_100_nm_grains_W_per_m_K": 3.8, "conductivity_by_axis_within_one_100_nm_grain_W_per_m_K": {"a": 3.1, "b": 4.8, "c": 3.7}, "frequency_below_which_heat_is_carried_in_100_nm_grains_cm-1": {"50%": 58, "90%": 111}, "percent_of_heat_by_the_lowest_three_branches_in_100_nm_grains": 52, "lattice_thermal_diffusivity_mm2_per_s": 4.3, "isochoric_heat_capacity_MJ_per_m3_K": 1.6, "heat_carriers": {"median_free_path_nm": 72, "median_speed_km_per_s": 2.1, "median_lifetime_ps": 33, "percent_of_heat_capacity_that_carries_half_the_heat": 1.1}, "frequency_below_which_heat_is_carried_cm-1": {"50%": 40, "90%": 96}, "percent_of_heat_by_frequency_cm-1": {"0 to 20": 14, "20 to 40": 37, "40 to 60": 19, "60 to 80": 12, "80 to 100": 9, "100 to 120": 5, "over 120": 4}, "percent_of_heat_by_branch": {"1": 30, "2": 22, "3": 18, "4": 4, "5": 5, "6": 4, "7 to 24": 17}, "modes_that_carry_the_most_heat": [{"branch": 3, "at": "q = (0, 0, 1/9)", "equivalent_wavevectors": 2, "frequency_cm-1": 22, "speed_km_per_s": 4.3, "lifetime_ps": 140, "percent_of_heat": 2.3}, {"branch": 1, "at": "q = (1/5, 1/15, 0)", "equivalent_wavevectors": 4, "frequency_cm-1": 16, "speed_km_per_s": 2.6, "lifetime_ps": 170, "percent_of_heat": 1.6}, {"branch": 3, "at": "q = (0, 1/15, 1/9)", "equivalent_wavevectors": 4, "frequency_cm-1": 33, "speed_km_per_s": 4.3, "lifetime_ps": 57, "percent_of_heat": 1.6}, {"branch": 3, "at": "q = (0, 1/15, 0)", "equivalent_wavevectors": 2, "frequency_cm-1": 23, "speed_km_per_s": 4.2, "lifetime_ps": 98, "percent_of_heat": 1.5}, {"branch": 3, "at": "q = (1/5, 1/15, 0)", "equivalent_wavevectors": 4, "frequency_cm-1": 31, "speed_km_per_s": 4.1, "lifetime_ps": 61, "percent_of_heat": 1.5}, {"branch": 3, "at": "q = (1/5, 1/15, −1/9)", "equivalent_wavevectors": 4, "frequency_cm-1": 34, "speed_km_per_s": 4.0, "lifetime_ps": 62, "percent_of_heat": 1.3}, {"branch": 2, "at": "q = (1/5, 0, 0)", "equivalent_wavevectors": 2, "frequency_cm-1": 11, "speed_km_per_s": 2.3, "lifetime_ps": 320, "percent_of_heat": 1.3}, {"branch": 3, "at": "q = (1/5, 0, 0)", "equivalent_wavevectors": 2, "frequency_cm-1": 23, "speed_km_per_s": 4.6, "lifetime_ps": 83, "percent_of_heat": 1.3}], "heat_capacity_weighted_anharmonic_linewidth_percent_of_frequency": 1.7, "that_linewidth_without_four_phonon_scattering_percent": 0.7, "cubic_forces_at_classical_thermal_displacements_percent_of_harmonic": 28, "four_phonon_percent_of_heat_carrying_phonons_scattering": 19, "tunnelling_percent_of_conductivity": 1}, "structure": {"cell": {"a": 13.708, "b": 4.135, "c": 7.194, "beta": 99.76}, "sites": [["Zn", "2a", 0, 0, 0], ["Zn", "2a", 0.2452, 0, 0.7389], ["Be", "2a", 0.4945, 0, 0.4875], ["Be", "2a", 0.7491, 0, 0.249], ["Te", "2a", 0.1941, 0, 0.074], ["Te", "2a", 0.439, 0, 0.7916], ["Te", "2a", 0.6757, 0, 0.5368], ["Te", "2a", 0.9306, 0, 0.3193]], "relaxed_in": "r²SCAN+rVV10", "starting_structure": "a calculated one from the Alexandria database"}, "ground_state": {"method": "r²SCAN+rVV10", "program": "dft", "energy_above_hull_meV_per_atom": 12, "magnetic_order": "none"}, "notes_on_the_results": {"notes": ["The conductivity would be 27% higher without four-phonon scattering, and 1% lower in the relaxation-time approximation.", "Our own correction for the longest sound waves, which phono3py's mesh samples poorly, gives 11% of the conductivity.", "By the fitted force constants, the lowest optical mode at Γ is 49 cm⁻¹, moving the atoms mostly along b, with 63% of its kinetic energy on Te (31% on Te2 and 24% on Te3) and 36% on Zn (21% on Zn1 and 16% on Zn2); and the lowest mode of the waves that double the cell, at the zone-boundary point q = (1, 0, 0), is 41 cm⁻¹, moving the atoms mostly along b, with 67% of its kinetic energy on Te (51% on Te2 and 14% on Te4) and 32% on Zn (31% on Zn1). A mode can be low because its atoms are heavy, so these shares needn't show which atom is held most loosely.", "A separate calculation of its harmonic spectrum, by frozen waves, found no imaginary mode at its own wavevectors."]}, "run_times": {"this_property": ["Drawing of randomly displaced supercells: 1 s on 4 vCPUs (AMD EPYC).", "r²SCAN+rVV10 single point, 142 runs: from 5 s (32 atoms, 12 k-points) to 32 s (40 atoms, 3×3×3 k-mesh) on 16 vCPUs, summing to 24 min.", "r²SCAN+rVV10 single point, 40 runs (24 atoms): from 14 s (2×2×2 k-mesh) to 23 s (12 k-points) on 4 vCPUs (AMD EPYC), summing to 12 min.", "r²SCAN DFPT permittivity and Born charges with their ground state (8 atoms, 80 k-points, further k-points of its own for the field's response): 41 s on 16 vCPUs (AMD EPYC).", "phono3py and FourPhonon, phonon Boltzmann transport with three-phonon scattering and randomly sampled four-phonon processes, after a fit of force constants to given forces (8 atoms, 1,350 three-phonon q-points): 4.5 min on 16 vCPUs (Intel Xeon).", "Together these used 8.6 vCPU-hours."]}}